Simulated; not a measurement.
{"material": "amorphous Hf₅₂Mg₄₈ oxide", "family": "amorphous high-κ oxides", "design": {"base": "Hf", "second": "Mg", "second_percent": 48, "third": null, "third_percent": 0, "fourth": null, "fourth_percent": 0, "nitrogen": 0}, "nominal_atomic_percent": {"Hf": 20.63, "Mg": 19.05, "O": 60.32}, "method": "One cell of this glass, which learned potentials quenched from the melt and DFT then relaxed. One cell's values scatter about the glass's. Springs kept the hot anions from pairing. So fast a quench leaves more disorder than a real glass has, and the composition may really crystallise or unmix. VASP then calculated the cells in r²SCAN+rVV10 at one k-point, without spin. A cell counts as relaxed if no force is over 0.15 eV/Å. A learned potential proposes how the ions follow a strain or a field, and directions in which it slides are pinned. That can leave one cell's modulus a fifth too high. The moduli are Voigt's averages, an upper bound. Neighbours are counted within 1.32 times the cation's usual distance to its three nearest anions, and their means are over the cations. The mean bond length averages each kind of bond's median. The formation energy is from the elements' crystals and molecules, whose runs had their own cutoff and k-meshes, with no correction. The electrons' responses are plain r²SCAN's. The spectrum is of independent electrons on a finer mesh, with the empty bands raised by HSE06's shift. Tauc's line is fitted where α is 30,000 to 200,000 per cm, and no gap is given where it ends well below the cells' lowest transitions. The index is at 633 nm, from ε∞ in a finite field, with that spectrum's dispersion.", "check_against_measurements": {"summary": "Against measurements on dense films and bulk glasses of oxides and oxynitrides, this method's mean error, and its root-mean-square error in a change, were: density 1% low and 5% (45 cases); Young's modulus 18% low and 21% (29 cases); index 1% high and 3% (34 cases); dielectric constant κ 3% low and 37% (76 cases); Tauc gap 13% low and 23% (31 cases, and 1 with no value). Over amorphous materials of all sorts, they were 1% high and 2% for 50 bond lengths, and 1% high and 13% for 53 coordination numbers. No formation energy or thermal conductivity was compared.", "properties": {"density": {"bar": "met", "least_change_taken_as_resolved": "12%"}, "Young's modulus": {"bar": "missed, with an error in a change of 21% (23% among films), against a bar of 11% and 64% for predicting no change", "least_change_taken_as_resolved": "26%"}, "refractive index": {"bar": "missed, with an error in a change of 4.1% among films, against a bar of 3.5% and 19% for predicting no change", "least_change_taken_as_resolved": "7%"}, "dielectric constant κ": {"bar": "missed, with an error in a change of 37% (45% among films), against a bar of 15% and 90% for predicting no change", "least_change_taken_as_resolved": "57%"}, "Tauc gap": {"bar": "missed, with an error in a change of 23%, against a bar of 9% and 39% for predicting no change", "least_change_taken_as_resolved": "26%"}, "mean bond length": {"bar": "missed, with an error in a change of 2.7% among films, against a bar of 2% and 22% for predicting no change", "least_change_taken_as_resolved": "4%"}, "mean coordination number": {"bar": "missed, with an error in a change of 13% (15% among films), against a bar of 10% and 69% for predicting no change", "least_change_taken_as_resolved": "17%"}}}, "atoms_in_the_cell": {"Hf": 21, "Mg": 19, "O": 61}, "density_g_per_cm3": 7.131, "youngs_modulus_gpa": 153.176, "mean_coordination": 5.675, "mean_bond_length_angstrom": 2.068, "formation_energy_ev_per_atom": -3.401, "static_dielectric_constant": 15.379, "refractive_index": 1.937, "tauc_gap_ev": 5.386, "bulk_modulus_gpa": 124.989, "shear_modulus_gpa": 59.107, "electronic_dielectric_constant": 3.653, "hse06_gap_between_levels_at_gamma_ev": 4.641, "failures": [], "structure_from_the_learned_potential": {"cubic_cell_side_angstrom": 10.659, "positions_angstrom": {"Hf": [[4.21, 1.168, 4.384], [2.881, 3.149, 9.56], [10.482, 0.513, 4.742], [6.363, 4.751, 4.763], [9.36, 6.3, 6.477], [2.159, 8.911, 4.402], [0.94, 3.691, 3.935], [8.601, 6.855, 0.582], [3.788, 8.424, 1.393], [3.947, 3.717, 2.379], [5.597, 5.312, 10.034], [0.522, 8.523, 1.545], [1.614, 8.43, 7.53], [7.408, 1.346, 4.43], [4.495, 0.183, 7.334], [9.091, 3.554, 9.324], [6.629, 9.88, 9.855], [1.732, 0.833, 2.016], [6.441, 7.383, 6.82], [3.715, 3.874, 6.399], [10.148, 0.578, 9.696]], "Mg": [[2.665, 6.102, 10.453], [9.015, 0.911, 1.837], [5.218, 9.101, 4.007], [9.422, 8.47, 8.832], [0.494, 4.672, 0.996], [10.143, 6.429, 3.658], [5.374, 0.239, 1.681], [9.382, 3.213, 6.338], [6.109, 6.671, 2.467], [8.258, 8.591, 3.918], [3.427, 6.26, 4.546], [6.247, 2.759, 8.446], [1.527, 1.863, 7.215], [1.033, 5.423, 8.25], [2.751, 10.553, 9.856], [6.955, 2.382, 0.842], [7.655, 0.755, 7.389], [8.581, 3.974, 3.161], [4.273, 7.871, 8.862]], "O": [[9.188, 7.71, 2.292], [3.103, 1.326, 8.553], [8.741, 10.556, 3.615], [2.163, 9.705, 0.882], [9.458, 7.594, 5.035], [8.527, 10.394, 8.862], [9.431, 5.1, 10.645], [6.555, 8.103, 4.925], [2.495, 4.555, 4.949], [8.05, 2.668, 7.813], [5.716, 9.081, 7.87], [1.044, 9.999, 5.915], [10.264, 4.888, 5.143], [0.847, 10.07, 3.272], [5.033, 3.118, 4.49], [10.506, 10.6, 0.953], [3.421, 1.833, 6.175], [8.208, 7.741, 7.479], [3.237, 9.449, 8.22], [6.06, 1.013, 6.063], [7.819, 2.302, 2.605], [10.255, 4.701, 2.668], [1.014, 7.607, 3.387], [7.426, 5.602, 6.292], [0.059, 2.146, 8.626], [0.046, 7.187, 7.744], [10.264, 7.813, 10.554], [6.788, 5.951, 0.802], [5.973, 0.86, 8.666], [3.983, 4.367, 0.256], [8.861, 0.925, 5.879], [2.032, 4.293, 2.213], [5.897, 0.317, 3.582], [0.481, 2.287, 5.56], [3.943, 10.026, 5.411], [7.666, 8.197, 10.118], [3.68, 7.904, 3.472], [2.148, 3.794, 7.65], [1.488, 4.58, 10.001], [5.726, 8.571, 2.129], [4.822, 5.578, 5.901], [4.406, 7.032, 0.04], [7.122, 0.368, 0.722], [5.067, 2.256, 1.6], [2.373, 7.563, 5.857], [6.955, 3.72, 9.985], [7.835, 3.3, 4.959], [4.824, 5.357, 3.168], [2.491, 6.9, 8.627], [2.724, 2.199, 3.366], [2.171, 1.761, 0.283], [0.628, 9.828, 8.815], [4.654, 9.847, 10.651], [3.486, 10.511, 2.823], [2.036, 7.243, 1.137], [4.616, 3.762, 8.374], [9.879, 4.651, 7.787], [5.597, 6.436, 8.435], [0.121, 1.867, 3.031], [7.497, 5.582, 3.399], [9.114, 2.107, 0.095]]}}, "structure_relaxed_by_dft": {"cubic_cell_side_angstrom": 10.649, "positions_angstrom": {"Hf": [[4.224, 1.171, 4.371], [2.855, 3.144, 9.537], [10.478, 0.516, 4.733], [6.363, 4.765, 4.76], [9.353, 6.3, 6.477], [2.154, 8.901, 4.414], [0.929, 3.69, 3.932], [8.589, 6.849, 0.587], [3.776, 8.42, 1.392], [3.918, 3.713, 2.381], [5.577, 5.293, 10.029], [0.511, 8.521, 1.543], [1.615, 8.424, 7.531], [7.406, 1.354, 4.431], [4.484, 0.19, 7.324], [9.082, 3.543, 9.313], [6.621, 9.869, 9.835], [1.743, 0.836, 2.014], [6.436, 7.374, 6.824], [3.718, 3.876, 6.387], [10.152, 0.582, 9.696]], "Mg": [[2.652, 6.089, 10.458], [8.996, 0.906, 1.834], [5.212, 9.093, 4.005], [9.418, 8.464, 8.829], [0.466, 4.628, 0.985], [10.132, 6.435, 3.661], [5.381, 0.212, 1.686], [9.377, 3.208, 6.331], [6.091, 6.662, 2.445], [8.242, 8.583, 3.915], [3.425, 6.259, 4.54], [6.239, 2.76, 8.428], [1.531, 1.862, 7.192], [1.03, 5.421, 8.24], [2.754, 10.536, 9.846], [6.93, 2.374, 0.843], [7.655, 0.753, 7.381], [8.556, 3.982, 3.13], [4.274, 7.855, 8.866]], "O": [[9.179, 7.716, 2.29], [3.1, 1.321, 8.54], [8.741, 10.547, 3.619], [2.159, 9.703, 0.887], [9.451, 7.602, 5.034], [8.526, 10.389, 8.864], [9.405, 5.089, 10.628], [6.537, 8.076, 4.922], [2.512, 4.539, 4.912], [8.041, 2.662, 7.799], [5.716, 9.072, 7.869], [1.052, 9.998, 5.924], [10.275, 4.894, 5.146], [0.869, 10.079, 3.28], [5.046, 3.116, 4.508], [10.485, 10.573, 0.964], [3.429, 1.832, 6.167], [8.206, 7.741, 7.475], [3.243, 9.435, 8.212], [6.057, 1.008, 6.054], [7.804, 2.299, 2.6], [10.236, 4.712, 2.666], [1.01, 7.608, 3.383], [7.424, 5.599, 6.29], [0.075, 2.147, 8.613], [0.047, 7.187, 7.746], [10.256, 7.794, 10.544], [6.784, 5.931, 0.794], [5.967, 0.858, 8.654], [3.964, 4.341, 0.259], [8.861, 0.945, 5.877], [2.006, 4.263, 2.186], [5.913, 0.304, 3.583], [0.485, 2.292, 5.551], [3.944, 10.017, 5.394], [7.655, 8.187, 10.105], [3.675, 7.905, 3.466], [2.14, 3.794, 7.627], [1.468, 4.576, 9.989], [5.724, 8.574, 2.124], [4.817, 5.586, 5.898], [4.407, 7.003, 0.056], [7.119, 0.368, 0.718], [5.046, 2.239, 1.632], [2.373, 7.545, 5.857], [6.946, 3.708, 9.975], [7.836, 3.315, 4.948], [4.808, 5.352, 3.157], [2.496, 6.888, 8.629], [2.712, 2.189, 3.375], [2.141, 1.759, 0.269], [0.634, 9.817, 8.812], [4.645, 9.829, 10.631], [3.512, 10.511, 2.795], [2.04, 7.254, 1.139], [4.603, 3.759, 8.364], [9.86, 4.651, 7.777], [5.604, 6.421, 8.436], [0.117, 1.869, 3.027], [7.493, 5.602, 3.389], [9.132, 2.107, 0.105]]}}, "run_times": ["melt and quench on the learned potential PET-MAD-S 1.6 (with VASP's single points, to correct its pressure), 6 runs (98 to 101 atoms): 4,007 to 8,327 s each on 4 vCPUs (AMD EPYC, Intel Xeon).", "r²SCAN+rVV10 relaxation in VASP, 6 runs (98 to 101 atoms): 241 to 572 s each on 16 vCPUs (AMD EPYC, Intel Xeon).", "r²SCAN response to a field in VASP, 4 runs (98 to 101 atoms): 977 to 1,657 s each on 16 vCPUs (AMD EPYC).", "r²SCAN+rVV10 force constants in VASP, 4 runs (98 to 101 atoms): 519 to 1,097 s each on 16 vCPUs (AMD EPYC, Intel Xeon).", "r²SCAN+rVV10 elastic constants in VASP, 6 runs (98 to 101 atoms): 598 to 2,089 s each on 16 vCPUs (AMD EPYC, Intel Xeon).", "HSE06 levels in VASP, 4 runs (98 to 101 atoms): 117 to 232 s each on 16 vCPUs (AMD EPYC, Intel Xeon).", "r²SCAN optical spectrum in VASP, 4 runs (98 to 101 atoms): 439 to 1,032 s each on 16 vCPUs (AMD EPYC)."]}